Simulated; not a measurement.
{"formula": "KNaSn2F6", "space_group": "R3", "property": "spin–orbit splittings at the band edges", "method": {"name": "r²SCAN with spin–orbit coupling", "program": "dft", "known_error": "In our tests on 11 semiconductors with no atom heavier than tellurium, r²SCAN's split-off energies were typically 5% under the measured ones (in Carrier and Wei, arXiv:cond-mat/0403409), while its gaps are usually too narrow, and its spin splittings have had only one test against measurement (Sakano et al., arXiv:1205.3005)."}, "notes": ["The bands, and so the gap, were made self-consistent with spin–orbit coupling, with no atom moved.", "Coordinates of k are in the reciprocal axes of the conventional cell.", "The remaining notes are on the crystal's structure and ground state.", "The gap of a halide in r²SCAN is typically 25 to 35% too narrow, by our tests."], "values": {"r²SCAN_gap_without_the_coupling_eV": 4.4, "r²SCAN_gap_with_the_coupling_eV": 4.39, "valence_top_at": "near k = (0, 0, 0.75)", "conduction_bottom_at": "zone-boundary point k = (0, 0.5, 1)", "valence_spin_splitting_meV": 1, "conduction_spin_splitting_meV": 0, "conduction_spin_splitting_coefficient_α_eV_Å": 0.14}, "structure": {"cell": {"a": 6.616, "c": 14.58}, "sites": [["K", "3a", 0, 0, 0], ["Na", "3a", 0, 0, 0.4794], ["Sn", "3a", 0, 0, 0.2588], ["Sn", "3a", 0, 0, 0.7619], ["F", "9b", -0.0212, 0.2217, 0.3523], ["F", "9b", 0.1249, 0.7319, 0.5176]], "relaxed_in": "r²SCAN", "starting_structure": "a calculated one from the Alexandria database"}, "ground_state": {"method": "r²SCAN", "program": "dft", "energy_above_hull_meV_per_atom": 53, "magnetic_order": "none"}, "notes_on_the_results": {"notes": ["Without the coupling, neither edge is a threefold level that lies clear of the other bands, so no split-off energy is given.", "Spins at the valence edge: the band's two branches lie within 1 meV of each other. The edge is a valley away from the k-points at which time reversal makes them meet, so it has no linear coefficient. Of such points the band comes nearest to the edge at the zone-boundary point k = (0, 0.5, 1), 30 meV lower, near which its branches part by 2αk, with α of 0.06 eV Å roughly along [1 0 0] and next to nothing across it.", "Spins at the conduction edge: the band's two branches lie within 1 meV of each other. Near the zone-boundary point k = (0, 0.5, 1) they part by 2αk, with a linear coefficient α of 0.14 eV Å roughly along [2 2 1], 0.08 along [2 −1 0], and next to nothing at right angles to both. The spins mix Rashba's pattern with a radial one. Their component along any one axis makes up at most 76% of their squared length, with each direction of k weighted by its splitting squared. The points that are equivalent to it, or nearly, have other axes, and over them all the share is 37%. Rashba's pattern makes up 80% of the spins' squared length, with the same weights."]}, "run_times": {"this_property": ["r²SCAN+SOC single point with band energies (10 atoms, 4×4×4 k-mesh, with a search for the band edges over many further k-points): 23 s on 16 vCPUs (Intel Xeon)."]}}